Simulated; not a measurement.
{"material": "amorphous La₀.₆Mg₀.₄O₁.₃ on 4H-SiC", "family": "amorphous insulators on GaN and silicon carbide", "design": {"channel": "4H-SiC", "host": "La", "guest": "Mg", "share": 0.4, "nitrogen": 0}, "what": "one cell of amorphous La₀.₆Mg₀.₄O₁.₃", "formula": "La26Mg17O56", "method": "Quenched from the melt with the learned potential PET-MAD, which also gave the vibrations, and relaxed with its cell in r²SCAN (our DFT code). The gap with vibrations is from one snapshot, so its difference from the gap at rest is noisy. A gap is at Γ. It passes over one filled level for every 20 anions, and up to as many empty ones that are spread over fewer than ten atoms. The optical permittivity is from r²SCAN in VASP.", "check_against_measurements": {"summary": "Barriers for holes were compared with 18 photoemission values from three groups, mostly of simple oxides on GaN. A change of insulator within one group's values was 0.63 eV off, against 1.03 eV for predicting no change, but among the metal oxides alone it was hardly better than predicting no change. Barriers for electrons failed the same check (1.6 eV off, no better than no change), and oxynitrides, the interface's own dipole and the other properties are unchecked.", "properties": {"barrier for holes": {"bar": "missed, with an error in a change of 0.63 eV, where 0.5 was allowed and predicting no change gives 1.03", "least_change_taken_as_resolved": "0.65 eV"}}, "failed": {"barrier for electrons": "an error in a change of 1.63 eV, against a bar of 0.50 and 1.60 for predicting no change"}}, "known_limit": "Against 12 measured cases on GaN and SiC, ten of this method's conduction edges were within about 0.8 eV, as often high as low. MgO's was about 3 eV too low, and that of an oxide of Al and Ti 1.5 eV too high. So a change in the barrier for electrons between insulators was no better than predicting none.", "caveats": ["By our own rule, a cell is partly crystallised if its cations' strongest Bragg peak is over half a perfect crystal's. Glassy ones have 0.15 to 0.4 of it, and some lie between.", "The hybrid's gaps of these glasses can miss those of real films by about 2 eV either way. Silica's is 9.9 eV against a measured 8.9 (Afanas'ev and Stesmans, 2000), and MgO's barriers on GaN are 2.3 eV for holes and 0.1 for electrons, against a measured 1.2 and 2.8 (Supardan and colleagues, 2019)."], "quench_ps": 14.7, "partly_crystallised": false, "density_g_cm3": 5.359, "optical_permittivity_zz": 3.885, "gap_ev": {"r2scan": 3.755, "hse06": 4.768, "dielectric_dependent_pbe0": 5.569, "dielectric_dependent_pbe0_with_vibrations": 5.336}, "cations": {"La": {"anions_around": 6.615, "median_bond_angstrom": 2.486}, "Mg": {"anions_around": 4.412, "median_bond_angstrom": 2.0}}, "largest_force_left_ev_angstrom": 0.029, "structure_from_learned_potential": {"lattice_angstrom": [[11.509, 0.0, 0.0], [0.0, 11.509, 0.0], [0.0, 0.0, 11.509]], "sites_fractional": [["La", 0.6794, 0.1319, 0.2672], ["O", 0.2809, 0.4252, 0.1856], ["O", 0.8854, 0.1054, 0.2834], ["Mg", 0.7746, 0.6223, 0.2898], ["La", 0.4213, 0.861, 0.82], ["La", 0.9329, 0.301, 0.2649], ["Mg", 0.8643, 0.0518, 0.6916], ["La", 0.1472, 0.5482, 0.265], ["O", 0.7637, 0.7841, 0.2396], ["O", 0.448, 0.5264, 0.7255], ["O", 0.9513, 0.6407, 0.2947], ["La", 0.5993, 0.6039, 0.6146], ["O", 0.1194, 0.2102, 0.2171], ["Mg", 0.3869, 0.9578, 0.3519], ["O", 0.4788, 0.0477, 0.7108], ["Mg", 0.2729, 0.4559, 0.7723], ["La", 0.5883, 0.4439, 0.3436], ["O", 0.5444, 0.2972, 0.1833], ["La", 0.3755, 0.1493, 0.5547], ["Mg", 0.8805, 0.5226, 0.0805], ["O", 0.5918, 0.4364, 0.969], ["O", 0.7262, 0.1964, 0.7549], ["Mg", 0.6144, 0.0799, 0.8197], ["O", 0.1143, 0.677, 0.0924], ["Mg", 0.1687, 0.9734, 0.6136], ["La", 0.2548, 0.8238, 0.1155], ["Mg", 0.46, 0.3177, 0.0298], ["O", 0.8802, 0.0288, 0.8622], ["La", 0.2902, 0.6811, 0.6169], ["La", 0.6241, 0.7578, 0.0833], ["La", 0.878, 0.2291, 0.9183], ["O", 0.0809, 0.1826, 0.9245], ["Mg", 0.7144, 0.5432, 0.9005], ["O", 0.5156, 0.1901, 0.9149], ["La", 0.4344, 0.5821, 0.9319], ["La", 0.1634, 0.3401, 0.0294], ["O", 0.0204, 0.4405, 0.1295], ["La", 0.2997, 0.1789, 0.8438], ["O", 0.7361, 0.2969, 0.3703], ["O", 0.7365, 0.5677, 0.4494], ["La", 0.3173, 0.2392, 0.2646], ["O", 0.9305, 0.4071, 0.6157], ["O", 0.6155, 0.6815, 0.8765], ["O", 0.7923, 0.2405, 0.0928], ["O", 0.9929, 0.8047, 0.8584], ["Mg", 0.3831, 0.4259, 0.5552], ["La", 0.0704, 0.6183, 0.8976], ["O", 0.4424, 0.5701, 0.4689], ["O", 0.7121, 0.9829, 0.4142], ["O", 0.1139, 0.4287, 0.8374], ["Mg", 0.8858, 0.4873, 0.7532], ["Mg", 0.1719, 0.8307, 0.4021], ["La", 0.7894, 0.8334, 0.8444], ["O", 0.9408, 0.6419, 0.7049], ["O", 0.4231, 0.7741, 0.0175], ["La", 0.7645, 0.3008, 0.5701], ["La", 0.1107, 0.3215, 0.5771], ["O", 0.8637, 0.456, 0.9205], ["O", 0.7126, 0.4794, 0.7336], ["O", 0.2694, 0.9554, 0.4785], ["O", 0.2106, 0.8489, 0.7231], ["O", 0.4864, 0.7769, 0.6479], ["O", 0.9029, 0.1565, 0.5586], ["O", 0.3599, 0.306, 0.695], ["O", 0.5577, 0.3705, 0.5517], ["O", 0.2987, 0.0008, 0.212], ["La", 0.9508, 0.7979, 0.1596], ["O", 0.2747, 0.731, 0.3034], ["La", 0.46, 0.0422, 0.0591], ["La", 0.9123, 0.9888, 0.4388], ["O", 0.7613, 0.4795, 0.1945], ["La", 0.5515, 0.3447, 0.772], ["O", 0.3318, 0.2062, 0.061], ["La", 0.58, 0.9388, 0.5613], ["O", 0.2941, 0.3051, 0.4579], ["O", 0.7414, 0.9295, 0.6761], ["O", 0.8227, 0.6786, 0.0172], ["Mg", 0.6807, 0.3665, 0.0985], ["O", 0.4744, 0.1033, 0.3849], ["O", 0.9991, 0.9475, 0.6352], ["Mg", 0.1132, 0.0407, 0.2075], ["O", 0.2651, 0.6323, 0.8304], ["O", 0.5016, 0.8369, 0.3957], ["O", 0.5997, 0.9379, 0.915], ["O", 0.1054, 0.7291, 0.5246], ["Mg", 0.6437, 0.8679, 0.3144], ["O", 0.5599, 0.6325, 0.2349], ["O", 0.0449, 0.4214, 0.4031], ["La", 0.0858, 0.9796, 0.8781], ["O", 0.0846, 0.9371, 0.0736], ["O", 0.5925, 0.952, 0.1774], ["La", 0.9503, 0.5836, 0.4993], ["O", 0.1979, 0.1296, 0.6683], ["O", 0.0561, 0.9094, 0.3094], ["Mg", 0.0365, 0.788, 0.6812], ["O", 0.3516, 0.3936, 0.9181], ["O", 0.3076, 0.9877, 0.9278], ["Mg", 0.4387, 0.6881, 0.344], ["O", 0.2245, 0.4907, 0.6084]]}, "structure_after_r2scan": {"lattice_angstrom": [[11.045, 0.331, 0.139], [0.331, 11.715, 0.399], [0.139, 0.399, 11.809]], "sites_fractional": [["La", 0.6885, 0.1269, 0.2667], ["O", 0.281, 0.4265, 0.141], ["O", 0.8998, 0.1123, 0.2942], ["Mg", 0.7995, 0.5821, 0.3158], ["La", 0.4244, 0.8098, 0.8446], ["La", 0.9279, 0.3096, 0.2664], ["Mg", 0.8667, 0.0783, 0.6944], ["La", 0.1518, 0.5324, 0.2692], ["O", 0.7433, 0.7335, 0.2591], ["O", 0.409, 0.5423, 0.6905], ["O", 0.9674, 0.634, 0.3268], ["La", 0.5957, 0.6052, 0.5917], ["O", 0.1124, 0.2088, 0.1953], ["Mg", 0.3919, 0.9463, 0.3609], ["O", 0.4927, 0.0885, 0.6859], ["Mg", 0.2628, 0.4641, 0.7596], ["La", 0.5405, 0.416, 0.3421], ["O", 0.5316, 0.2843, 0.1759], ["La", 0.3989, 0.1899, 0.5357], ["Mg", 0.8752, 0.5248, 0.0663], ["O", 0.5875, 0.4156, 0.9674], ["O", 0.7308, 0.2136, 0.734], ["Mg", 0.6337, 0.0739, 0.7924], ["O", 0.1112, 0.6899, 0.1302], ["Mg", 0.1905, 0.9647, 0.6209], ["La", 0.253, 0.8384, 0.1248], ["Mg", 0.4708, 0.2853, 0.0088], ["O", 0.8611, 0.0474, 0.8644], ["La", 0.2971, 0.7054, 0.5808], ["La", 0.6368, 0.7081, 0.0975], ["La", 0.8437, 0.2396, 0.9096], ["O", 0.0634, 0.2048, 0.8928], ["Mg", 0.6908, 0.5219, 0.8749], ["O", 0.5343, 0.1741, 0.9007], ["La", 0.405, 0.5349, 0.029], ["La", 0.151, 0.3352, 0.0118], ["O", 0.0223, 0.4521, 0.1294], ["La", 0.3203, 0.1556, 0.8241], ["O", 0.72, 0.2948, 0.3665], ["O", 0.7547, 0.534, 0.4708], ["La", 0.3192, 0.2056, 0.2351], ["O", 0.9483, 0.4078, 0.6541], ["O", 0.6199, 0.6734, 0.9005], ["O", 0.7954, 0.2448, 0.1011], ["O", 0.9941, 0.8222, 0.8574], ["Mg", 0.3578, 0.449, 0.5447], ["La", 0.0834, 0.661, 0.9401], ["O", 0.4484, 0.571, 0.4544], ["O", 0.7321, 0.9574, 0.4144], ["O", 0.1135, 0.4903, 0.8505], ["Mg", 0.9483, 0.5009, 0.784], ["Mg", 0.1591, 0.8298, 0.3969], ["La", 0.7829, 0.822, 0.8378], ["O", 0.9203, 0.6635, 0.7172], ["O", 0.4552, 0.8126, 0.0623], ["La", 0.772, 0.3329, 0.5629], ["La", 0.0989, 0.298, 0.5781], ["O", 0.8516, 0.4585, 0.9207], ["O", 0.6796, 0.4729, 0.7222], ["O", 0.2699, 0.9193, 0.4805], ["O", 0.2232, 0.817, 0.7202], ["O", 0.5063, 0.7814, 0.6536], ["O", 0.9249, 0.178, 0.5541], ["O", 0.3109, 0.3256, 0.6724], ["O", 0.5391, 0.3531, 0.5528], ["O", 0.3315, 0.9954, 0.2122], ["La", 0.9376, 0.7942, 0.1894], ["O", 0.265, 0.7256, 0.3136], ["La", 0.4937, 0.0094, 0.0457], ["La", 0.9251, 0.9939, 0.4638], ["O", 0.7536, 0.4894, 0.1863], ["La", 0.5294, 0.3483, 0.7582], ["O", 0.3328, 0.1902, 0.0446], ["La", 0.582, 0.9415, 0.5611], ["O", 0.3398, 0.3433, 0.4027], ["O", 0.743, 0.9623, 0.6744], ["O", 0.8569, 0.6948, 0.031], ["Mg", 0.6748, 0.3698, 0.108], ["O", 0.4834, 0.0832, 0.3916], ["O", 0.0122, 0.9676, 0.6551], ["Mg", 0.044, 0.0555, 0.2025], ["O", 0.2909, 0.6859, 0.9496], ["O", 0.5099, 0.8163, 0.3887], ["O", 0.6013, 0.9269, 0.8869], ["O", 0.0782, 0.762, 0.5313], ["Mg", 0.6552, 0.8627, 0.3118], ["O", 0.497, 0.5854, 0.2034], ["O", 0.0358, 0.3972, 0.4062], ["La", 0.0689, 0.997, 0.8855], ["O", 0.0615, 0.9483, 0.0783], ["O", 0.6478, 0.9601, 0.171], ["La", 0.9818, 0.5875, 0.5286], ["O", 0.2236, 0.1193, 0.6502], ["O", 0.0424, 0.9169, 0.3107], ["Mg", 0.0355, 0.7988, 0.6917], ["O", 0.3511, 0.3812, 0.8986], ["O", 0.3062, 0.9743, 0.9123], ["Mg", 0.4369, 0.6843, 0.327], ["O", 0.1897, 0.5253, 0.5753]]}, "run_times": ["r²SCAN and HSE06 on the channel's crystal in our DFT code (8 atoms): 8 s on 16 vCPUs (Intel Xeon).", "melt, quench and vibrations of the glass with PET-MAD, 6 runs (99 atoms): 1,630 to 2,164 s each on 4 vCPUs (AMD EPYC).", "r²SCAN relaxation of the glass in our DFT code, 6 runs (99 atoms): 138 to 864 s each on 16 vCPUs (AMD EPYC, Intel Xeon).", "levels of the glass in our DFT code, once with HSE06 and twice with dielectric-dependent PBE0, 6 runs (99 atoms): 284 to 482 s each on 16 vCPUs (AMD EPYC, Intel Xeon).", "melt and quench of the insulator on the channel with PET-MAD, 10 runs (272 atoms): 748 to 1,595 s each on 16 vCPUs (AMD EPYC, Intel Xeon).", "r²SCAN relaxation of the stack in our DFT code, 10 runs (368 atoms): 247 to 835 s each on 16 vCPUs (AMD EPYC, Intel Xeon)."]}